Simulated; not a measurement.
{"film": "amorphous In–Ga oxide (In:Ga = 1:2)", "defect": "an oxygen vacancy", "method": "Plane-wave PAW DFT in VASP 6.6.1, with the potentials In_d, Ga_d_GW, Zn, O and H, at 450 eV, in a periodic amorphous cell of about 72 metal atoms, made self-consistent at the one k-point (¼, ¼, ¼). Each run begins with a rough one in PBEsol, which in a charged cell gives a BRMIX warning, as it starts from neutral atoms. Every run is a single point at a structure that r²SCAN relaxed in our DFT code, in a cell that a learned potential had quenched. A defect's structure is a minimum from a search about one site. It needn't be the lowest there, nor its charge the stable one. The cell has one defect for about 100 O, and a uniform background cancels any charge. Its O are matched to the perfect film's by the least movement, which also names any vacant site, and a distance from the defect is from the nearest of that site and its H. r²SCAN and LAK are meta-GGAs, and HSE06 is a screened hybrid. A shift is a core electron's binding energy, as XPS sees it, less its element's mean in the perfect cell. An initial-state shift has no hole, and is that of the depth of r²SCAN's 1s level, for the metals too. A shift with the hole comes from the cost in total energy of taking an electron from one atom's O 1s, In 3d, Ga 2p or Zn 2p shell and out of the cell, while the valence electrons relax, without spin, and the atoms and the other core electrons are held. That cost less the 1s level's depth is set against its mean over eight O, or two atoms of that metal, drawn at random from the perfect cell, and the difference is added to the initial-state shift. A defect's cell is aligned with the perfect one on the levels of the half of the atoms that lie furthest from the defect. The atoms described are any hydroxyl's O, the nearest metal to any H on metal and, where electrons are trapped, the nearby metal or pair of metals whose spheres gain most s electrons in r²SCAN. Beside an H, those must also match the metals that hold the electrons in our DFT code. If that leaves no O or no metal, the most changed one is added, which is that within 4 Å whose 1s level the defect moves most, up or down. In, Ga and Zn count as bonded to O within 2.65, 2.35 and 2.5 Å, and to H within 2.45, 2.2 and 2.25, and H to O within 1.3. Sites with no such form, which can be most of them, give no value. Two sites that lead to one form count once, and a quantity is over those that have it in all its methods.", "film's_making": "The film is modelled by 8 cubic, periodic and stoichiometric cells of 180 atoms, with no surface and no hydrogen of their own. A learned potential cooled each from a melt, at 10 K/ps from 1,900 to 700 K, at no pressure. r²SCAN relaxed the cells to zero pressure, though a cube keeps a shear stress of about 1 GPa, and aged them: it put a vacancy (neutral, and +2) or a proton at each O, or a hydride beside each metal atom, relaxed, undid that and relaxed again, and kept any form that was over 0.04 eV lower with no O–O or metal–metal bond. A wider search can still find lower ones. A sputtered or ALD film isn't made so, and its structure may differ.", "known_errors": "An initial-state shift can have the wrong sign beside a defect: in our first 450 or so defects, r²SCAN's hole added 0.4 to 1.0 eV at a hydroxyl, and took 0.3 to 1.0 eV from a metal with trapped electrons, 0.2 ± 0.1 from a hydride's metal and 0.1 ± 0.2 from an O beside a vacancy. Beside a charged defect that was alone, with no free carriers, the shifts would be roughly 0.2 eV higher for each positive charge and lower for each negative one, which can be 100% of them, and that isn't added. The few drawn atoms leave the zero of the shifts with a hole unsure by about 0.04 eV, or 8% of a shift of 0.5 eV. In five defects' cells, a cutoff of 600 eV or four k-points moved r²SCAN's shifts by at most 0.01 eV, or 2% of their mean size. Between gases, such shifts were within about 5% of those of PySCF with all electrons, though each metal had only two or three gases. No larger cell was tried, and no second code has repeated a film.", "lab_check": "Against hydroxyls' measured O 1s shifts in eight crystalline hydroxides and oxyhydroxides, r²SCAN's were 14% (0.16 eV) off on average, mostly too small, which passes our bar of 25%. LAK's and HSE06's were 12% off. In amorphous InGaZnO₄, ZnGa₂O₄ and ZnAl₂O₄, seven separations of O 1s from a metal's line, less the same in that metal's own oxide, were 92% (0.23 eV) off in r²SCAN, which misses that bar, though the sources themselves scatter by 0.1 to 0.3 eV. The shifts of metal–metal bonds in GaSe and InSe had the right sign and were 33% too small, but are too few for a test. No shift at a vacancy or a hydride was checked.", "summary_of": "XPS shifts", "density_g/cm³": 5.82, "cells": 8, "the Ga 2p shift of a metal with a share of the trapped electrons at charge 0, with the hole, in eV": {"values": 38, "how_many_of_those_are_of_a_form_that": {"leaves a lasting rearrangement of the film": 5, "is shallow in r²SCAN, and may ionise in a larger cell": 1}, "mean": {"r²SCAN": -0.38, "LAK": -0.4, "HSE06": -0.4}, "standard_deviation": {"r²SCAN": 0.27, "LAK": 0.28, "HSE06": 0.28}, "least": {"r²SCAN": -1.08, "LAK": -1.15, "HSE06": -1.2}, "most": {"r²SCAN": 0.15, "LAK": 0.17, "HSE06": 0.16}, "mean_by_the_atom's_neighbours,_or_for_a_hydroxyl's_H_by_its_O's": {"3 O (32 values)": {"r²SCAN": -0.38, "LAK": -0.4, "HSE06": -0.4}, "4 O (6 values)": {"r²SCAN": -0.38, "LAK": -0.38, "HSE06": -0.41}}}, "the Ga 2p shift of the most changed metal within 4 Å at charge +2, with the hole, in eV": {"values": 21, "how_many_of_those_are_of_a_form_that": {"leaves a lasting rearrangement of the film": 8, "lies over another that a wider search found at its site": 8}, "mean": {"r²SCAN": 0.43, "LAK": 0.43, "HSE06": 0.46}, "standard_deviation": {"r²SCAN": 0.38, "LAK": 0.38, "HSE06": 0.41}, "least": {"r²SCAN": -0.4, "LAK": -0.43, "HSE06": -0.42}, "most": {"r²SCAN": 1.08, "LAK": 1.03, "HSE06": 1.2}, "mean_by_the_atom's_neighbours,_or_for_a_hydroxyl's_H_by_its_O's": {"3 O (3 values)": {"r²SCAN": 1.04, "LAK": 0.99, "HSE06": 1.14}, "4 O (16 values)": {"r²SCAN": 0.33, "LAK": 0.33, "HSE06": 0.35}}}, "the In 3d shift of a metal with a share of the trapped electrons at charge 0, with the hole, in eV": {"values": 25, "how_many_of_those_are_of_a_form_that": {"leaves a lasting rearrangement of the film": 2, "is shallow in r²SCAN, and may ionise in a larger cell": 1}, "mean": {"r²SCAN": -0.32, "LAK": -0.33, "HSE06": -0.36}, "standard_deviation": {"r²SCAN": 0.31, "LAK": 0.33, "HSE06": 0.34}, "least": {"r²SCAN": -1.12, "LAK": -1.15, "HSE06": -1.26}, "most": {"r²SCAN": 0.03, "LAK": 0.04, "HSE06": 0.02}, "mean_by_the_atom's_neighbours,_or_for_a_hydroxyl's_H_by_its_O's": {"3 O (5 values)": {"r²SCAN": -0.1, "LAK": -0.13, "HSE06": -0.12}, "4 O (14 values)": {"r²SCAN": -0.39, "LAK": -0.4, "HSE06": -0.44}, "5 O (5 values)": {"r²SCAN": -0.31, "LAK": -0.33, "HSE06": -0.38}}}, "the In 3d shift of the most changed metal within 4 Å at charge +2, with the hole, in eV": {"values": 16, "how_many_of_those_are_of_a_form_that": {"lies over another that a wider search found at its site": 4, "leaves a lasting rearrangement of the film": 8}, "mean": {"r²SCAN": 0.24, "LAK": 0.24, "HSE06": 0.27}, "standard_deviation": {"r²SCAN": 0.29, "LAK": 0.3, "HSE06": 0.31}, "least": {"r²SCAN": -0.17, "LAK": -0.2, "HSE06": -0.16}, "most": {"r²SCAN": 0.63, "LAK": 0.65, "HSE06": 0.67}}, "the O 1s shift of the most changed O within 4 Å at charge +2, with the hole, in eV": {"values": 37, "how_many_of_those_are_of_a_form_that": {"leaves a lasting rearrangement of the film": 16, "lies over another that a wider search found at its site": 12}, "mean": {"r²SCAN": 0.38, "LAK": 0.39, "HSE06": 0.39}, "standard_deviation": {"r²SCAN": 0.42, "LAK": 0.43, "HSE06": 0.43}, "most": {"r²SCAN": 1.14, "LAK": 1.18, "HSE06": 1.17}, "mean_by_the_atom's_neighbours,_or_for_a_hydroxyl's_H_by_its_O's": {"Ga3 (8 values)": {"r²SCAN": 0.73, "LAK": 0.75, "HSE06": 0.75}, "In2Ga (5 values)": {"r²SCAN": -0.02, "LAK": -0.02, "HSE06": -0.01}, "In2Ga2 (6 values)": {"r²SCAN": 0.45, "LAK": 0.45, "HSE06": 0.47}, "InGa2 (16 values)": {"r²SCAN": 0.34, "LAK": 0.36, "HSE06": 0.35}}}, "the O 1s shift of the most changed O within 4 Å at charge 0, with the hole, in eV": {"values": 33, "how_many_of_those_are_of_a_form_that": {"leaves a lasting rearrangement of the film": 4, "is shallow in r²SCAN, and may ionise in a larger cell": 1}, "mean": {"r²SCAN": -0.13, "LAK": -0.14, "HSE06": -0.14}, "standard_deviation": {"r²SCAN": 0.48, "LAK": 0.49, "HSE06": 0.49}, "least": {"r²SCAN": -1.09, "LAK": -1.08, "HSE06": -1.12}, "most": {"r²SCAN": 0.84, "LAK": 0.84, "HSE06": 0.85}, "mean_by_the_atom's_neighbours,_or_for_a_hydroxyl's_H_by_its_O's": {"Ga3 (4 values)": {"r²SCAN": 0.36, "LAK": 0.34, "HSE06": 0.35}, "In2Ga (9 values)": {"r²SCAN": -0.54, "LAK": -0.55, "HSE06": -0.56}, "In2Ga2 (3 values)": {"r²SCAN": -0.01, "LAK": -0.04, "HSE06": 0.0}, "InGa2 (14 values)": {"r²SCAN": 0.04, "LAK": 0.03, "HSE06": 0.03}}}, "the change from the perfect film in the mean initial-state shift of the O within 4 Å of the defect at charge +2, in eV": {"values": 37, "how_many_of_those_are_of_a_form_that": {"leaves a lasting rearrangement of the film": 16, "lies over another that a wider search found at its site": 12}, "mean": {"r²SCAN": 0.18}, "standard_deviation": {"r²SCAN": 0.13}, "least": {"r²SCAN": -0.07}, "most": {"r²SCAN": 0.47}}, "the change from the perfect film in the mean initial-state shift of the O within 4 Å of the defect at charge 0, in eV": {"values": 33, "how_many_of_those_are_of_a_form_that": {"leaves a lasting rearrangement of the film": 4, "is shallow in r²SCAN, and may ionise in a larger cell": 1}, "mean": {"r²SCAN": 0.01}, "standard_deviation": {"r²SCAN": 0.09}, "least": {"r²SCAN": -0.24}, "most": {"r²SCAN": 0.18}}, "the change from the perfect film in the number of the cell's O with an initial-state shift of over +0.8 eV at charge +2": {"values": 37, "how_many_of_those_are_of_a_form_that": {"leaves a lasting rearrangement of the film": 16, "lies over another that a wider search found at its site": 12}, "mean": {"r²SCAN": 1.41}, "standard_deviation": {"r²SCAN": 1.59}, "least": {"r²SCAN": -2.0}, "most": {"r²SCAN": 4.0}}, "the change from the perfect film in the number of the cell's O with an initial-state shift of over +0.8 eV at charge 0": {"values": 33, "how_many_of_those_are_of_a_form_that": {"leaves a lasting rearrangement of the film": 4, "is shallow in r²SCAN, and may ionise in a larger cell": 1}, "mean": {"r²SCAN": 0.3}, "standard_deviation": {"r²SCAN": 1.07}, "least": {"r²SCAN": -2.0}, "most": {"r²SCAN": 3.0}}}